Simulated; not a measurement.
{"formula": "LiSrBO3", "space_group": "P2_1/c", "property": "an insulator's gap by self-consistent GW, with excitons in the screening", "method": {"name": "QSGW with the vertex, starting from the crystal as relaxed in r²SCAN", "program": "VASP 6.6.1; our DFT code", "as_run": ["QSGW with the vertex, by VASP on top of our DFT code's G₀W₀, on the structure that r²SCAN relaxed in our DFT code, without spin–orbit coupling or phonons. Starting from HSE06, the levels and orbitals are iterated in both G and the screening, first plainly and then with the attraction between electrons and holes in the screening."], "by_quantity": ["band gap, least direct gap: QSGW with the vertex"], "in_general": "Quasiparticle self-consistent GW, with a vertex that adds the attraction between electrons and holes to its screening, and so removes most of plain QSGW's excess. A like method missed measured gaps by 0.3 eV on average over 101 crystals (Großmann and colleagues, 2025). Spin–orbit coupling and phonons, which both narrow gaps, are left out. Our DFT code calculates the first step and VASP the further cycles. Our own scripts extrapolate the first step in plane waves and k-points, add the cycles' change, corrected for their coarse mesh, and interpolate onto denser bands.", "caveats": ["The vertex's step is from 8 k-points, with 60 filled bands and 20 empty ones. The numerical error is about ±0.48 eV, its largest part from the vertex's bands and cycles."]}, "notes": ["QSGW with the vertex, by VASP on top of our DFT code's G₀W₀, on the structure that r²SCAN relaxed in our DFT code, without spin–orbit coupling or phonons. Starting from HSE06, the levels and orbitals are iterated in both G and the screening, first plainly and then with the attraction between electrons and holes in the screening.", "The attraction between electrons and holes makes the electrons screen more strongly, and that is what narrows the gap."], "structure": {"cell": {"a": 6.478, "b": 6.699, "c": 7.682, "beta": 122.64}, "sites": [["Li", "4e", 0.0915, 0.0918, 0.1937], ["Sr", "4e", 0.3347, 0.6238, 0.135], ["B", "4e", 0.2359, 0.135, 0.9256], ["O", "4e", 0.0582, 0.1123, 0.7168], ["O", "4e", 0.2574, 0.5098, 0.5621], ["O", "4e", 0.3851, 0.1997, 0.4924]], "relaxed_in": "r²SCAN", "starting_structure": "a measured one from the Crystallography Open Database"}, "values": {"band_gap_by_QSGW_with_the_vertex_in_eV": 8.92, "least_direct_gap_by_QSGW_with_the_vertex_in_eV": 9.18}, "notes_on_the_results": {"notes": ["Band gap by QSGW with the vertex: 8.92 eV, indirect, from the zone-boundary point k = (0.5, 0, 0) to Γ. The least direct gap is 9.18 eV, at a point near k = (0.02, 0, 0.06). Here k is in the reciprocal axes of the conventional cell.", "Between the two edge states HSE06 gives a gap of 6.23 eV, one step of GW from it gives 7.99, QSGW gives 9.22 and QSGW with the vertex gives 8.92."], "on_the_method": {"uncertainty_of_the_calculation": {"band gap": "0.48 eV"}}}, "run_times": {"this_calculation": ["Our DFT code, G₀W₀@HSE06 quasiparticle energies with their ground state, 2 runs (24 atoms, 705 bands, 100 eV screening cutoff): 19 s (12 k-points) and 37 s (3×3×3 k-mesh) on 16 vCPUs (AMD EPYC).", "Our DFT code, G₀W₀@r²SCAN quasiparticle energies with their ground state, 3 runs (24 atoms, 2 k-points): from 8 s (705 bands, 100 eV screening cutoff) to 37 s (1,419 bands, 165 eV screening cutoff) on 4 vCPUs (AMD EPYC), summing to 66 s.", "Our DFT code, G₀W₀@r²SCAN quasiparticle energies with their ground state (24 atoms, 2 k-points, 2,741 bands, 260 eV screening cutoff): 61 s on 16 vCPUs (AMD EPYC).", "Our DFT code, r²SCAN single point with band energies (24 atoms, 36 k-points, bands at 12 k-points): 8 s on 4 vCPUs (AMD EPYC)."]}}